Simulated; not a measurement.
{"formula": "HgCd4Cl8", "space_group": "C2/m", "property": "effective masses", "method": {"name": "r²SCAN+rVV10 without spin–orbit coupling or phonons, as the bare bands' conductivity masses, averaged over each edge's carriers at 300 K", "program": "The DFT code and BoltzTraP2 26.3.1", "known_error": "In our tests against HSE06 with spin–orbit coupling, r²SCAN's mean masses were 8% off for the electrons of 12 semiconductors and 13% off for the holes of nine, which were mostly too light."}, "notes": ["A carrier's mass is the harmonic mean over directions.", "The distance to the next band is the least at one k-point, among the states within 0.1 eV of the edge.", "Spin–orbit coupling on its heavy atoms can change the masses markedly.", "Values are capped at 50 mₑ. A heavier mass is only rough, and the interpolation's noise can make it far too light.", "Coordinates of k are in the reciprocal axes of the conventional cell.", "The remaining notes are on the crystal's structure and ground state.", "The gap of a halide in r²SCAN+rVV10 is typically 25 to 35% too narrow, by our tests."], "values": {"electron_mass_mₑ": 0.82, "electron_masses_by_direction_mₑ": {"along b": 0.48, "at 12° from the normal to the ab plane": 0.95, "at 12° from a": 1.9}, "electron_density_of_states_mass_mₑ": 0.99, "effective_density_of_conduction_states_at_300_K_per_cm3": 2.5e+19, "conduction_bottom_at": "Γ", "distance_to_the_next_conduction_band_eV": 0.93, "hole_mass_mₑ": 1.8, "hole_masses_by_direction_mₑ": {"along b": 0.61, "at 4° from the normal to the ab plane": 28, "at 4° from a": "over 50"}, "hole_density_of_states_mass_mₑ": 5.8, "effective_density_of_valence_states_at_300_K_per_cm3": 3.5e+20, "valence_top_at": "zone-boundary point k = (0.5, 0.5, −0.5)", "distance_to_the_next_valence_band_eV": 2.27}, "structure": {"cell": {"a": 18.231, "b": 3.843, "c": 12.434, "beta": 129.7}, "sites": [["Hg", "2a", 0, 0, 0], ["Cd", "4i", 0.1449, 0, 0.4626], ["Cd", "4i", 0.3371, 0, 0.173], ["Cl", "4i", 0.0405, 0, 0.7479], ["Cl", "4i", 0.2889, 0, 0.9202], ["Cl", "4i", 0.3332, 0, 0.6594], ["Cl", "4i", 0.3749, 0, 0.4157]], "relaxed_in": "r²SCAN+rVV10", "starting_structure": "a calculated one from the Alexandria database"}, "ground_state": {"method": "r²SCAN+rVV10", "program": "dft", "energy_above_hull_meV_per_atom": 38, "magnetic_order": "none"}, "notes_on_the_results": {"notes": ["Holes, whose edge lies at the zone-boundary point k = (0.5, 0.5, −0.5): 0.61 mₑ along b, 28.1 at 4° from the normal to the ab plane and 240 at 4° from a, with a harmonic mean of 1.78. Their density-of-states mass, with all bands and valleys, is 5.83 mₑ. At the edge's own wavevector, the next band lies 2.37 eV lower. Among the states within 0.1 eV of the edge, that vertical distance falls to about 2.27 eV."]}, "run_times": {"this_property": ["r²SCAN+rVV10 single point with band energies, 5 runs (13 atoms, 36 k-points): from 12 s (bands at 60 k-points) to 28 s (bands at 320 k-points) on 16 vCPUs (Intel Xeon), summing to 85 s.", "BoltzTraP2, band interpolation and Boltzmann transport (13 atoms, 2 bands, 524 irreducible k-points): 7 s on 4 vCPUs (AMD EPYC).", "Together these used 23 vCPU-minutes."]}}